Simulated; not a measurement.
{"formula": "Y8Ge5S", "space_group": "I-4", "property": "relaxed structure and formation energy", "method": {"name": "r²SCAN", "program": "dft", "known_error": "On alloys and other crystals with few anions or none in our tests, it missed measured formation enthalpies by 0.05 eV per atom and volumes by 1.5% on average. Its competing phases and elements may have used any of our builds. Put on one zero, their energies agreed within 0.13 meV per atom in nine of ten, but about one magnetic run in fifty ended in another state."}, "notes": ["A learned potential took the relaxation's first steps, and DFT finished it. No distortion of lower symmetry was looked for, except any that an order of spins or orbitals brings, so the crystal may be unstable against one.", "The hull is built from a list of measured and predicted phases of these elements, in the same method. Most of those were relaxed by a learned potential and then loosely by DFT, which in a few left the potential's cell as it was.", "In our tests the cohesive energies of 22 transition metals missed by 0.4 eV per atom on average, and a compound carries its elements' errors in proportion.", "The states at the Fermi level are averaged over about 0.1 eV.", "A label such as Y1 counts that element's sites, in the structure's order.", "The formation energy is relative to hcp Y (ferromagnetic in r²SCAN, unlike the real metal; the moments lower that metal by about 40 meV per Y atom), diamond Ge and orthorhombic S₈.", "Our list of phases has no other structure of this formula, so none was compared."], "caution": "Some of these results are doubtful; see the notes after them.", "structure": {"cell": {"a": 8.738, "c": 8.864}, "sites": [["Y", "8g", 0.0704, 0.3132, 0.9349], ["Y", "8g", 0.0642, 0.1883, 0.3057], ["Ge", "2a", 0, 0, 0], ["Ge", "8g", 0.1252, 0.2499, 0.6214], ["S", "2c", 0, 0.5, 0.25]], "relaxed_in": "r²SCAN", "before_relaxation": {"source": "a guess, made by putting other elements into a known structure and scaling its cell", "space_group": "I-4", "cell": {"a": 8.791, "c": 8.842}, "sites": [["Y", "8g", 0.0686, 0.317, 0.9393], ["Y", "8g", 0.0696, 0.188, 0.3056], ["Ge", "2a", 0, 0, 0], ["Ge", "8g", 0.1248, 0.2476, 0.6243], ["S", "2c", 0, 0.5, 0.25]]}}, "values": {"formation_energy_eV_per_atom": -1.117, "energy_above_hull_meV_per_atom": 71, "cohesive_energy_eV_per_atom": 5.07, "band_gap_eV": 0.0, "states_at_fermi_level_per_eV_per_atom": 0.54, "unenhanced_sommerfeld_coefficient_mJ_per_K2_per_mol_of_atoms": 1.28, "density_g_per_cm3": 5.43, "volume_Å3_per_atom": 24.17, "magnetic_order": "ferromagnetic", "kind_of_order_is_decided_in_this_method": true, "net_moment_μB_per_formula_unit": 1.95, "dimensions_of_bonding": 3, "is_polar": false, "nearest_neighbours_Å": {"Y–S": 2.82, "Y–Ge": 2.86}, "neighbours": {"Y1": "5 Ge at 2.86 to 3.19 Å, 1 S at 3.29 Å and 3 Y (1 at 3.39, 1 at 3.46 and 1 at 3.49 Å)", "Y2": "1 S at 2.82 Å, 5 Ge at 2.87 to 3.25 Å and 3 Y (1 at 3.39, 1 at 3.46 and 1 at 3.48 Å)", "Ge1": "8 Y (4 at 2.86 and 4 at 3.22 Å)", "Ge2": "8 Y at 2.87 to 3.25 Å", "S": "8 Y (4 at 2.82 and 4 at 3.29 Å)"}, "lowest_mixture_of_other_formulas": [{"formula": "Y4Ge3", "space_group": "I-43d", "share_of_atoms": 0.5, "formation_energy_eV_per_atom": -1.013, "structure_is_by_analogy": true}, {"formula": "Y5Ge3", "space_group": "P6_3/mcm", "share_of_atoms": 0.286, "formation_energy_eV_per_atom": -0.927, "structure_is_from": "the Materials Project"}, {"formula": "Y3GeS2", "space_group": "Immm", "share_of_atoms": 0.214, "formation_energy_eV_per_atom": -1.944, "structure_is_by_analogy": true}], "energy_above_that_mixture_meV_per_atom": 71}, "notes_on_the_results": {"notes": ["DFT often gives a metal weak moments that the real one lacks, so this one's may not be real."]}, "run_times": {"relaxation_and_ground_state": ["The learned potential PET-MAD, first guess at the structure, which DFT may not use (14 atoms): 10 s on 4 vCPUs (AMD EPYC).", "r²SCAN single point, 5 runs (14 atoms): from 11 s (96 k-points, light settings) to 38 s (96 k-points, spin-polarised, light settings) on 4 vCPUs (AMD EPYC), summing to 2.0 min.", "r²SCAN single point, 8 runs (14 atoms): from 11 s (256 k-points) to 68 s (96 k-points, spin-polarised, light settings) on 16 vCPUs (AMD EPYC), summing to 4.5 min.", "r²SCAN relaxation, 2 runs (14 atoms, 108 k-points, 4 steps): 16 s and 23 s (spin-polarised) on 16 vCPUs.", "r²SCAN single point with band energies (14 atoms, 256 k-points, bands at 128 k-points, spin-polarised): 50 s on 16 vCPUs (AMD EPYC).", "Together these used 1.7 vCPU-hours."]}}